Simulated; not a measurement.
{"formula": "MgNiPtO4", "space_group": "Imma", "property": "band gap and magnetic moments under pressure", "method": {"name": "r²SCAN+U (U = 2.4 eV on Ni), from cells of slightly less and more volume with the shape and atoms relaxed, at 0 K", "program": "dft", "known_error": "In our tests of r²SCAN on nine mostly stiff crystals without moments, the gap's dE/d ln V was on average 1.0 eV from the measured one and its dE/dP 7 meV per GPa, though a soft crystal's error per GPa can be many times that, and those tests say nothing of a magnet's slopes."}, "notes": ["The slopes leave out spin–orbit coupling, which can change them.", "The remaining notes are on the crystal's structure and ground state.", "In our tests on oxides of divalent Mn or Ni, the gap in r²SCAN with a U was mostly too narrow, by up to 1.8 eV.", "r²SCAN+U can choose the wrong magnetic order, or give one to a crystal that really has none."], "caution": "Some of these results are doubtful; see the notes after them.", "structure": {"cell": {"a": 5.896, "b": 6.112, "c": 8.602}, "sites": [["Mg", "4e", 0, 0.25, 0.6409], ["Ni", "4c", 0.25, 0.25, 0.25], ["Pt", "4a", 0, 0, 0], ["O", "8h", 0, 0.0182, 0.2349], ["O", "8i", 0.2266, 0.25, 0.0032]], "relaxed_in": "r²SCAN+U (U = 2.4 eV on Ni)", "starting_structure": "a calculated one from the Alexandria database"}, "values": {"gap_slope_with_pressure_meV_per_GPa": null, "gap_slope_with_log_volume_eV": null, "least_direct_gap_slope_with_log_volume_eV": -0.24, "log_moment_slope_with_log_volume": -0.02, "hydrostatic_bulk_modulus_GPa": 167}, "ground_state": {"method": "r²SCAN+U", "program": "dft", "energy_above_hull_meV_per_atom": 4, "band_gap_eV": 1.21, "band_gap_with_spin_orbit_eV": 1.29, "magnetic_order": "antiferromagnetic"}, "notes_on_the_results": {"notes": ["With 2% less and more volume (steps of 0.02 in ln V), and the shape and atoms relaxed, in the same magnetic order, the pressure changes by +3.49 and −3.18 GPa, which is a bulk modulus of 167 GPa. Each 1% of volume changes a by 0.40%, b by 0.22% and c by 0.38%.", "The r²SCAN+U gap changes by −7 meV when squeezed and by −5 meV when stretched. Those make no single slope, as the bottom of the conduction bands moves to another k-point when squeezed. The squeezed side alone gives a dE/d ln V of 0.36 eV and the stretched side −0.25, and neither counts as a result.", "The least direct gap changes by +6 meV when squeezed and by −4 meV when stretched, so its dE/d ln V is −0.24 eV and its dE/dP is 1.5 meV per GPa.", "The integral of the spin density's size, which is 0.30 μB per atom, changes by +0.03% when squeezed and by −0.04% when stretched, so d ln m/d ln V is −0.02.", "A slope of under 1 eV in the volume is within the method's error, so even its sign is unsure."]}, "run_times": {"this_property": ["r²SCAN+U relaxation in a fixed cell, 6 runs (28 atoms, 144 k-points, spin-polarised): from 39 s (3 steps) to 75 s (4 steps) on 16 vCPUs (AMD EPYC), summing to 5.5 min.", "r²SCAN+U single point with band energies, 3 runs (28 atoms, 144 k-points, bands at 49 k-points, spin-polarised): 32 to 37 s each on 16 vCPUs (AMD EPYC), summing to 1.7 min.", "Together these used 1.9 vCPU-hours."]}}